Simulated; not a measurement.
{"formula": "AuGaS2", "space_group": "Cc", "property": "elastic stiffness", "method": {"name": "r²SCAN, from the stresses under strains of about 1% with the atoms relaxed, at 0 K", "program": "dft", "known_error": "In our tests of r²SCAN on semiconductors and insulators without moments, the bulk modulus was typically 6% from the measured one (167 crystals), and the shear modulus 4%, mostly too high (57)."}, "notes": ["The constants are the independent ones, in Voigt's notation, with x along a and y in the plane of a and b.", "The first three moduli are a polycrystal's, as Hill's means of Reuss's and Voigt's bounds, and they give the sound speeds and the Debye temperature. The hydrostatic bulk modulus is a single crystal's, in the limit of zero pressure. The minimum conductivity is Cahill's estimate of what vibrations alone would carry in the same solid fully disordered, at high temperature, and isn't the crystal's.", "An elastically stable crystal can still have unstable vibrations.", "The values leave out spin–orbit coupling.", "The remaining notes are on the crystal's structure and ground state.", "The gap in r²SCAN is typically 20 to 30% too narrow, by our tests.", "With spin–orbit coupling a gap in r²SCAN is usually too narrow, so it needn't be nearer the real one than the gap without."], "caution": "The crystal's structure or ground state is in some doubt; see the notes after the results.", "structure": {"cell": {"a": 8.648, "b": 8.611, "c": 6.265, "beta": 131.18}, "sites": [["Au", "4a", 0, 0.0125, 0], ["Ga", "4a", 0.0865, 0.3797, 0.4597], ["S", "4a", 0.1691, 0.38, 0.1793], ["S", "4a", 0.2568, 0.1706, 0.7707]], "relaxed_in": "r²SCAN", "starting_structure": "a calculated one from the Alexandria database"}, "values": {"bulk_modulus_GPa": 31.7, "shear_modulus_GPa": 18.5, "young_modulus_GPa": 46.4, "poisson_ratio": 0.26, "elastically_stable": true, "elastic_constants_GPa": {"C11": 79.0, "C12": 23.0, "C13": 35.2, "C22": 36.8, "C23": 20.9, "C33": 40.5, "C44": 21.0, "C55": 35.6, "C66": 23.6, "C15": 12.9, "C25": 5.4, "C35": 7.0, "C46": 5.0}, "density_g_per_cm3": 6.26, "hydrostatic_bulk_modulus_GPa": 28.5, "bulk_modulus_bounds_GPa": [28.5, 34.9], "shear_modulus_bounds_GPa": [15.7, 21.2], "universal_anisotropy_index": 2.0, "bulk_over_shear_modulus": 1.72, "young_moduli_along_x_y_z_GPa": [46.3, 25.5, 21.0], "linear_compressibilities_along_x_y_z_per_TPa": [1.73, 18.7, 14.6], "longitudinal_sound_speed_km_per_s": 3.0, "transverse_sound_speed_km_per_s": 1.72, "mean_sound_speed_km_per_s": 1.91, "debye_temperature_K": 203, "minimum_lattice_thermal_conductivity_W_per_m_K": 0.46}, "ground_state": {"method": "r²SCAN", "program": "dft", "energy_above_hull_meV_per_atom": 34, "magnetic_order": "none"}, "notes_on_the_results": {"notes": ["The remaining notes are on the crystal's structure and ground state.", "Learned potentials relaxed some other structures of this formula and put them higher, and DFT didn't calculate them, so one may still be lower."]}, "run_times": {"this_property": ["r²SCAN relaxation in a fixed cell for the elastic constants, 9 runs (8 atoms, 5×5×5 k-mesh): from 9 s (2 steps) to 22 s (5 steps) on 16 vCPUs (AMD EPYC), summing to 2.3 min."]}}